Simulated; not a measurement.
{"formula": "Ca2CuGe2", "space_group": "C2/m", "property": "relaxed structure and formation energy", "method": {"name": "r²SCAN", "program": "dft", "known_error": "On alloys and other crystals with few anions or none in our tests, it missed measured formation enthalpies by 0.05 eV per atom and volumes by 1.5% on average. Its competing phases and elements may have used any of our builds. Put on one zero, their energies agreed within 0.13 meV per atom in nine of ten, but about one magnetic run in fifty ended in another state."}, "notes": ["A learned potential took the relaxation's first steps, and DFT finished it. No distortion of lower symmetry was looked for, except any that an order of spins or orbitals brings, so the crystal may be unstable against one.", "The hull is built from a list of measured and predicted phases of these elements, in the same method. Most of those were relaxed by a learned potential and then loosely by DFT, which in a few left the potential's cell as it was.", "In our tests the cohesive energies of 22 transition metals missed by 0.4 eV per atom on average, and a compound carries its elements' errors in proportion.", "The states at the Fermi level are averaged over about 0.1 eV.", "A label such as Ca1 counts that element's sites, in the structure's order.", "The formation energy is relative to fcc Ca, fcc Cu and diamond Ge.", "Our list of phases has no other structure of this formula, so none was compared."], "values": {"formation_energy_eV_per_atom": -0.61, "energy_above_hull_meV_per_atom": 6, "cohesive_energy_eV_per_atom": 3.77, "band_gap_eV": 0.0, "states_at_fermi_level_per_eV_per_atom": 0.31, "unenhanced_sommerfeld_coefficient_mJ_per_K2_per_mol_of_atoms": 0.73, "density_g_per_cm3": 4.53, "volume_Å3_per_atom": 21.2, "magnetic_order": "none", "dimensions_of_bonding": 3, "is_polar": false, "nearest_neighbours_Å": {"Cu–Ge": 2.5, "Ca–Ge": 3.04}, "neighbours": {"Ca1": "7 Ge at 3.04 to 3.25 Å, 4 Cu (2 at 3.05, 1 at 3.11 and 1 at 3.15 Å) and 4 Ca (1 at 3.62, 1 at 3.70 and 2 at 3.79 Å)", "Ca2": "6 Ge at 3.06 to 3.12 Å, 2 Cu at 3.25 Å and 6 Ca (1 at 3.52, 1 at 3.62 and 4 at 3.79 Å)", "Cu": "4 Ge (2 at 2.50, 1 at 2.56 and 1 at 2.74 Å) and 6 Ca at 3.05 to 3.25 Å", "Ge1": "3 Cu (2 at 2.50 and 1 at 2.74 Å), 1 Ge at 2.62 Å and 6 Ca at 3.04 to 3.25 Å", "Ge2": "1 Cu at 2.56 Å, 1 Ge at 2.57 Å (Cu–Ge–Ge 115°) and 7 Ca at 3.06 to 3.12 Å"}, "shortest_distances_of_other_pairs_Å": {"Cu–Cu": 3.62}, "lowest_mixture_of_other_formulas": [{"formula": "Ca3CuGe3", "space_group": "C2/m", "share_of_atoms": 0.7, "formation_energy_eV_per_atom": -0.66, "structure_is_from": "Alexandria"}, {"formula": "CaCuGe", "space_group": "Pnma", "share_of_atoms": 0.3, "formation_energy_eV_per_atom": -0.515, "structure_is_from": "the Materials Project"}], "energy_above_that_mixture_meV_per_atom": 6}, "structure": {"cell": {"a": 10.551, "b": 4.355, "c": 10.525, "beta": 118.75}, "sites": [["Ca", "4i", 0.0155, 0, 0.3321], ["Ca", "4i", 0.1891, 0, 0.1079], ["Cu", "4i", 0.2723, 0, 0.6468], ["Ge", "4i", 0.3587, 0, 0.4393], ["Ge", "4i", 0.4883, 0, 0.1162]], "relaxed_in": "r²SCAN", "before_relaxation": {"source": "a calculated one from the Alexandria database", "space_group": "C2/m", "cell": {"a": 10.636, "b": 4.381, "c": 10.602, "beta": 118.63}, "sites": [["Ca", "4i", 0.0145, 0, 0.3319], ["Ca", "4i", 0.1891, 0, 0.1079], ["Cu", "4i", 0.2728, 0, 0.6476], ["Ge", "4i", 0.3584, 0, 0.4392], ["Ge", "4i", 0.4876, 0, 0.1165]]}}, "notes_on_the_results": {"notes": ["The relaxed crystal is itself among the listed phases, one from Alexandria.", "No moments survive from a start with parallel spins."]}, "run_times": {"relaxation_and_ground_state": ["The learned potential PET-MAD, first guess at the structure, which DFT may not use (10 atoms): 18 s on 4 vCPUs (Intel Xeon).", "r²SCAN single point, 4 runs (10 atoms): from 14 s (60 k-points, spin-polarised) to 51 s (480 k-points) on 4 vCPUs, summing to 1.8 min.", "r²SCAN relaxation (10 atoms, 240 k-points, 5 steps): 26 s on 4 vCPUs (Intel Xeon 6975P-C).", "r²SCAN single point with band energies (10 atoms, 240 k-points, bands at 283 k-points): 77 s on 4 vCPUs (Intel Xeon).", "Together these used 15 vCPU-minutes."]}}